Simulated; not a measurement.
{"formula": "LiPdInF6", "space_group": "P4_2nm", "property": "relaxed structure and formation energy", "method": {"name": "r²SCAN", "program": "dft", "known_error": "On oxides and halides in our tests, it missed measured formation enthalpies by 0.07 eV per atom and volumes by 1% on average. Its competing phases and elements may have used any of our builds. Put on one zero, their energies agreed within 0.13 meV per atom in nine of ten, but about one magnetic run in fifty ended in another state."}, "notes": ["A learned potential took the relaxation's first steps, and DFT finished it. No distortion of lower symmetry was looked for, except any that an order of spins or orbitals brings, so the crystal may be unstable against one.", "The hull is built from a list of measured and predicted phases of these elements, in the same method. Most of those were relaxed by a learned potential and then loosely by DFT, which in a few left the potential's cell as it was.", "In our tests the cohesive energies of 22 transition metals missed by 0.4 eV per atom on average, and a compound carries its elements' errors in proportion.", "A label such as F1 counts that element's sites, in the structure's order.", "The formation energy is relative to bcc Li, fcc Pd (ferromagnetic in r²SCAN, unlike the real metal; the moments lower that metal by about 10 meV per Pd atom), tetragonal In and F₂ molecules.", "Our list of phases has no other structure of this formula, so none was compared.", "Its gap is called direct or indirect in the zone of the magnetic cell, which is twice as large as the crystal's primitive cell and folds its bands.", "r²SCAN can choose the wrong magnetic order, or give one to a crystal that really has none."], "caution": "Some of these results are doubtful; see the notes after them.", "values": {"formation_energy_eV_per_atom": -2.417, "energy_above_hull_meV_per_atom": 22, "cohesive_energy_eV_per_atom": 3.9, "band_gap_eV": 2.4, "gap_is_direct": false, "least_direct_gap_eV": 2.41, "density_g_per_cm3": 4.92, "volume_Å3_per_atom": 12.82, "magnetic_order": "antiferromagnetic", "kind_of_order_is_decided_in_this_method": true, "net_moment_μB_per_formula_unit": 0.0, "dimensions_of_bonding": 3, "is_polar": true, "nearest_neighbours_Å": {"Li–F": 2.05, "In–F": 2.08, "Pd–F": 2.15}, "neighbours": {"Li": "6 F (4 at 2.05 and 2 at 2.07 Å) [LiF₆ octahedron, angles 77 to 100°]", "Pd": "6 F (2 at 2.15, 2 at 2.18 and 2 at 2.19 Å) [PdF₆ octahedron, angles 78 to 102°]", "In": "6 F (4 at 2.08 and 2 at 2.09 Å) [InF₆ octahedron, angles 77 to 100°]", "F1": "1 Li at 2.07 Å, 1 In at 2.08 Å and 1 Pd at 2.15 Å", "F2": "1 Li at 2.05 Å, 1 In at 2.08 Å and 1 Pd at 2.18 Å", "F3": "1 Li at 2.05 Å, 1 In at 2.09 Å and 1 Pd at 2.19 Å"}, "shortest_distances_of_other_pairs_Å": {"Li–Pd": 3.23, "Pd–In": 3.25, "Li–In": 3.25}, "lowest_mixture_of_other_formulas": [{"formula": "LiInF4", "space_group": "I4_1/a", "share_of_atoms": 0.667, "formation_energy_eV_per_atom": -2.953, "structure_is_from": "our own calculations"}, {"formula": "PdF2", "space_group": "Pa-3", "share_of_atoms": 0.333, "formation_energy_eV_per_atom": -1.412, "structure_is_from": "the Materials Project"}], "energy_above_that_mixture_meV_per_atom": 22}, "structure": {"cell": {"a": 4.871, "c": 9.729}, "sites": [["Li", "2a", 0, 0, 0], ["Pd", "2a", 0, 0, 0.3317], ["In", "2a", 0, 0, 0.6656], ["F", "4c", 0.1874, 0.1874, 0.8337], ["F", "4c", 0.1977, 0.1977, 0.1574], ["F", "4c", 0.2024, 0.2024, 0.5057]], "relaxed_in": "r²SCAN", "before_relaxation": {"source": "a calculated one from the Alexandria database", "space_group": "P4_2nm", "cell": {"a": 4.954, "c": 9.894}, "sites": [["Li", "2a", 0, 0, 0], ["Pd", "2a", 0, 0, 0.3313], ["In", "2a", 0, 0, 0.6657], ["F", "4c", 0.1879, 0.1879, 0.8329], ["F", "4c", 0.1977, 0.1977, 0.158], ["F", "4c", 0.2004, 0.2004, 0.5052]]}}, "notes_on_the_results": {"notes": ["Through its 6 F, Li shares edges with 1 Pd and 1 In, and corners with 4 Pd and 4 In. Through its 6 F, Pd shares edges with 1 Li and 1 In, and corners with 4 Li and 4 In. Through its 6 F, In shares edges with 1 Li and 1 Pd, and corners with 4 Li and 4 Pd.", "The PdF₂ in the mixture lies 2 meV per atom below its usual form, which is in space group P4_2/mnm (COD 2310524).", "Without a U, the gap in r²SCAN of a compound with moments on an open d shell can be several times too narrow."]}, "run_times": {"relaxation_and_ground_state": ["The learned potential PET-MAD, first guess at the structure, which DFT may not use (18 atoms): 9 s on 4 vCPUs (AMD EPYC).", "r²SCAN single point, 7 runs: from 8 s (18 atoms, 75 k-points, light settings) to 37 s (36 atoms, 32 k-points, spin-polarised, light settings) on 4 vCPUs (Intel Xeon), summing to 2.5 min.", "r²SCAN single point, 6 runs (spin-polarised): from 10 s (36 atoms, 32 k-points, light settings) to 29 s (36 atoms, 96 k-points) on 16 vCPUs, summing to 1.7 min.", "r²SCAN relaxation (18 atoms, 75 k-points, spin-polarised, 7 steps): 18 s on 16 vCPUs (Intel Xeon).", "r²SCAN single point with band energies, 3 runs (36 atoms, 96 k-points, spin-polarised): from 45 s (bands at 15 k-points) to 1.8 min (bands at 75 k-points) on 16 vCPUs, summing to 3.4 min.", "Together these used 97 vCPU-minutes."]}}